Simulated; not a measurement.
{"formula": "PbSn3Te4", "space_group": "Pm-3m", "property": "phonon-limited carrier mobility", "of": {"carriers": "electrons"}, "method": {"name": "An attempt at the Boltzmann equation with all phonons and electron–phonon matrix elements in PBEsol at the structure given", "program": "ABINIT 10.8.3"}, "notes": ["The remaining notes are on the crystal's structure and ground state.", "Without spin–orbit coupling, the gap in r²SCAN+rVV10 of a compound of Pb, Bi or Po can be far wider than the real one, as it is in PbTe and Bi₂Te₃."], "caution": "Some of these results are doubtful; see the notes after them.", "structure": {"cell": {"a": 6.375}, "sites": [["Pb", "1a", 0, 0, 0], ["Sn", "3c", 0, 0.5, 0.5], ["Te", "1b", 0.5, 0.5, 0.5], ["Te", "3d", 0.5, 0, 0]], "relaxed_in": "r²SCAN+rVV10", "starting_structure": "an ordered model of a disordered alloy, made by putting other elements into a structure from the Materials Project or the Crystallography Open Database and relaxing it with the learned potential PET-OMat"}, "values": {"drift_mobility_300K_cm2_per_V_s": null}, "ground_state": {"method": "r²SCAN+rVV10", "program": "our DFT code", "energy_above_hull_meV_per_atom": 5, "magnetic_order": "none"}, "notes_on_the_results": {"notes": ["No value is given, since we calculate the scattering in PBEsol, in which this crystal's valence and conduction bands overlap or lie under 0.1 eV apart, or else meet once spin–orbit coupling is added."], "on_the_method": {"known_error": "It leaves out defects, dopants, polarons and two-phonon scattering, and our tests, in which ten mobilities came out 0.7 to 3.2 times those measured, had no run that failed a check, as this one did."}}, "run_times": {"this_property": ["ABINIT, PBEsol search for band valleys with its ground state (8 atoms): 2.6 min on 32 vCPUs (AMD EPYC)."]}}